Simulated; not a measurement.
{"material": "amorphous SiO₂/largely crystalline HfO₂ with an oxide layer of 75% Ba and 25% Gd", "family": "dipole layers between amorphous silica and largely crystalline hafnia", "design": {"dopant": "Gd", "codopant": "Ba", "share": 75}, "added_cations_1e14_per_cm2": {"Ba": 5.44, "Gd": 1.81}, "method": "Learned potentials made this structure. NEP89 quenched the two films, and PET-MAD relaxed them, and then, with every mass set to 25 u, melted the middle of the stack at 5000 K, held it at 3200 K for 4.5 ps, cooled it to 1400 K in 9 ps and then to 100 K, and relaxed it. r²SCAN in VASP at 420 eV (PAW, Γ point, dipole correction) then relaxed it for up to 12 steps, towards 0.12 eV/Å. Atoms tagged 0 stayed where the potentials put them, and those tagged 2 moved as one body. A threshold shift is the vacuum step of a blank, which is the same stack with a layer of HfO₂, less this stack's. The learned potential is poor for open 4f shells, so it melted Y in place of Gd, and only the DFT relaxation tells the two apart. There Gd is trivalent, with its 4f electrons held in the core, so their levels are left out of the gap. Our DFT code has no PAW file of Eu, Gd or Yb with 4f in the core, so VASP calculated these cells. The undoped ones are our DFT code's.", "check_against_measurements": "This method missed its check: for six elements, differences between mean shifts were 0.32 V off, where 0.25 was allowed and predicting no change gives 0.44. That supports a large change's direction, and not its size. The other quantities are unchecked. No measured shift was compared for Ba. Measured with Gd alone, in other stacks: about −0.35 V from a cap of unknown dose, though +0.11 V without the gate's silicon overlayer (Caraveo-Frescas et al., Applied Physics Letters, 2012).", "limits": "There is no silicon channel, gate metal or fixed charge, and the layer was put at the interface by hand. The potentials have no explicit long-range electrostatics. PET-MAD's energies favour large dipoles more than r²SCAN's do, so it probably exaggerates differences between layers. The slab's free faces can set its gap. The melt's height is fixed by an assumed volume for each oxide, which the added thickness mostly repeats.", "note": "This is one small glass. Its step scatters from glass to glass by 0.6 to 1.2 V, depending on the layer, so only the mean of many is a prediction. A state's shares are of its weight inside VASP's PAW spheres, and another division would give other shares.", "zero_of_the_shifts": "The blank only adds HfO₂ to HfO₂, which should shift nothing, yet its vacuum step lies 0.26 ± 0.05 V from that of the stack with no layer, for an unknown cause. So the zero of these shifts is unsure by about that much, and those from the blank were mostly more negative than the measured ones.", "threshold_shift_of_all_cells_V": {"mean": -1.005, "standard_error": 0.079, "cells": 126, "mean_from_the_stack_with_no_layer": -0.74}, "r2SCAN": {"vacuum_step_hafnia_less_silica_eV": -0.124, "slab_gap_eV": 3.867, "highest_filled_state_shares": {"O": 0.93, "Si": 0.0, "Hf": 0.07, "Ba": 0.0, "Gd": 0.0}, "lowest_empty_state_shares": {"O": 0.5, "Si": 0.19, "Hf": 0.09, "Ba": 0.18, "Gd": 0.04}, "threshold_shift_V": -1.401, "largest_force_left_eV_per_angstrom": 0.178, "dopants": {"Ba": {"effective_coordination_number": 5.15, "oxygen_bond_angstrom": 2.69, "share_of_its_oxygens_on_Si": 0.82, "share_of_its_oxygens_on_Hf": 0.36}, "Gd": {"effective_coordination_number": 5.51, "oxygen_bond_angstrom": 2.257, "share_of_its_oxygens_on_Si": 0.4, "share_of_its_oxygens_on_Hf": 0.7}}, "Si_O_Si_bridges": 39, "oxygens_on_one_Si": 18, "O_O_bonds": 0}, "structure_from_the_learned_potentials": {"cell_angstrom": [10.5, 10.5, 30.0], "elements": "O Si Si O O O Si O O O O Si O Si Si O Si Si O O O Si Si O O O O O O O O O Si O O O Si Si O O O Si O O O O Si O Si O Si O O O O Si O O Si Si O O Si Si O O Si O Si O O O Hf O O Hf O O Hf O O O Hf Hf Hf O O Hf O O Hf O O Hf O O O Hf O O O O O O Hf Hf O O O O O O O O O O O Hf Hf O O O O O O Hf Hf O O Hf O O Hf Hf Hf O O O O Hf O Hf Hf Hf O O O Ba O Ba Ba Ba Ba O O Ba O O Gd O Gd", "tags": "11011110011110101111101110110111100101000000001100000110011111001001000012212211222112212211122211111112211121121222122111212212221122222111122111111111111111111", "positions_angstrom": [[0.203, 4.673, 10.221], [1.833, 7.924, 9.5], [0.545, 3.571, 9.008], [1.133, 2.097, 12.337], [1.527, 5.537, 12.292], [5.286, 5.332, 12.464], [8.594, 7.393, 11.124], [4.433, 6.752, 5.421], [5.133, 9.379, 5.917], [5.013, 10.154, 10.645], [4.806, 5.483, 9.651], [0.458, 6.018, 11.24], [5.788, 1.578, 15.627], [8.955, 9.348, 7.058], [4.078, 3.098, 18.311], [5.259, 4.156, 5.477], [4.854, 4.794, 14.014], [8.987, 10.251, 17.172], [4.421, 3.265, 13.622], [5.262, 2.134, 10.172], [8.847, 6.526, 9.796], [8.358, 6.497, 8.311], [3.501, 9.857, 11.223], [3.768, 10.058, 15.827], [1.341, 2.384, 9.701], [4.256, 7.725, 7.858], [7.51, 10.478, 16.413], [8.674, 8.962, 10.718], [6.817, 6.023, 8.235], [9.507, 8.39, 19.754], [7.168, 6.89, 11.715], [3.771, 4.074, 17.072], [5.739, 0.724, 9.624], [9.848, 2.943, 8.034], [9.446, 10.3, 8.272], [3.509, 9.736, 12.794], [4.066, 5.213, 5.855], [1.045, 1.324, 10.949], [5.896, 3.523, 7.887], [5.955, 1.586, 5.962], [10.474, 4.151, 5.744], [6.244, 3.152, 6.341], [1.408, 8.662, 8.095], [2.59, 8.597, 5.854], [10.284, 9.016, 6.132], [8.441, 7.936, 7.632], [6.814, 5.26, 11.839], [10.058, 0.668, 10.664], [6.064, 0.06, 6.575], [7.864, 3.404, 6.155], [1.165, 8.214, 6.562], [2.559, 4.74, 5.408], [1.379, 4.453, 7.911], [7.414, 0.568, 9.901], [2.336, 0.397, 10.723], [1.242, 4.994, 6.359], [0.971, 6.608, 6.39], [2.419, 6.42, 9.261], [7.396, 1.59, 15.786], [8.894, 10.364, 9.847], [9.654, 6.635, 12.14], [6.894, 4.469, 10.362], [9.262, 3.897, 6.819], [3.867, 6.323, 8.648], [3.028, 8.557, 10.35], [5.434, 0.229, 8.075], [4.122, 8.143, 6.26], [0.619, 7.482, 10.448], [6.134, 4.733, 8.949], [9.126, 5.378, 7.461], [7.634, 10.082, 6.418], [3.843, 5.244, 7.454], [5.109, 0.176, 17.073], [5.557, 7.574, 22.776], [5.556, 10.297, 22.582], [0.256, 7.405, 18.356], [9.056, 7.573, 22.774], [7.308, 5.087, 24.537], [7.602, 7.429, 19.093], [10.052, 0.672, 16.374], [9.059, 10.296, 22.583], [0.306, 2.646, 24.587], [9.056, 3.794, 24.164], [9.267, 4.736, 20.434], [10.212, 2.405, 17.429], [3.806, 5.088, 24.537], [9.055, 2.322, 22.774], [3.655, 7.739, 19.093], [3.806, 7.896, 24.589], [7.306, 2.646, 24.593], [8.982, 10.131, 20.514], [1.555, 5.729, 18.62], [0.291, 6.125, 20.944], [9.058, 9.043, 24.166], [0.307, 7.895, 24.589], [0.307, 10.338, 24.54], [3.656, 6.919, 17.13], [1.952, 5.036, 20.454], [7.395, 6.261, 20.892], [0.515, 6.881, 16.359], [0.195, 0.793, 20.926], [7.101, 7.135, 17.151], [1.828, 8.441, 18.85], [0.306, 5.088, 24.537], [2.057, 3.793, 24.164], [5.308, 10.167, 20.4], [7.363, 3.786, 20.601], [8.18, 1.829, 14.427], [7.306, 10.336, 24.54], [3.731, 1.064, 20.872], [9.1, 6.005, 18.833], [9.058, 5.047, 22.58], [9.265, 3.238, 19.032], [2.057, 10.296, 22.582], [5.557, 5.048, 22.581], [5.557, 2.322, 22.777], [7.459, 1.084, 20.916], [5.557, 3.794, 24.164], [7.306, 6.458, 23.064], [3.849, 1.624, 17.716], [0.697, 3.505, 20.698], [4.862, 9.203, 18.44], [2.057, 2.322, 22.775], [4.106, 8.691, 20.774], [3.807, 2.646, 24.59], [3.806, 1.207, 23.065], [5.743, 5.061, 20.488], [7.307, 7.895, 24.591], [2.056, 5.047, 22.581], [2.057, 9.043, 24.165], [3.132, 3.438, 19.617], [3.778, 5.957, 20.786], [0.306, 6.458, 23.063], [5.558, 9.044, 24.166], [0.305, 1.207, 23.064], [2.056, 7.574, 22.773], [3.806, 10.337, 24.541], [1.233, 1.721, 18.44], [8.869, 0.538, 18.638], [1.831, 1.771, 20.276], [3.562, 5.566, 14.646], [7.306, 1.208, 23.066], [3.806, 6.458, 23.063], [7.393, 2.289, 19.206], [6.013, 0.92, 18.819], [7.94, 2.506, 17.034], [7.11, 9.101, 20.163], [8.624, 6.996, 15.303], [7.766, 4.361, 12.733], [2.855, 8.13, 14.601], [9.959, 3.531, 13.591], [6.385, 1.869, 12.623], [3.256, 3.845, 11.258], [0.616, 3.583, 16.112], [5.592, 3.626, 18.825], [2.87, 1.749, 15.051], [5.64, 6.476, 19.101], [9.319, 8.698, 17.249], [2.062, 5.342, 16.477], [6.118, 5.091, 14.987], [5.409, 5.734, 16.938]]}, "structure_after_r2SCAN": {"cell_angstrom": [10.5, 10.5, 30.0], "elements": "O Si Si O O O Si O O O O Si O Si Si O Si Si O O O Si Si O O O O O O O O O Si O O O Si Si O O O Si O O O O Si O Si O Si O O O O Si O O Si Si O O Si Si O O Si O Si O O O Hf O O Hf O O Hf O O O Hf Hf Hf O O Hf O O Hf O O Hf O O O Hf O O O O O O Hf Hf O O O O O O O O O O O Hf Hf O O O O O O Hf Hf O O Hf O O Hf Hf Hf O O O O Hf O Hf Hf Hf O O O Ba O Ba Ba Ba Ba O O Ba O O Gd O Gd", "tags": "11011110011110101111101110110111100101000000001100000110011111001001000012212211222112212211122211111112211121121222122111212212221122222111122111111111111111111", "positions_angstrom": [[0.248, 4.662, 10.236], [1.845, 7.894, 9.479], [0.545, 3.571, 9.008], [1.27, 1.969, 12.251], [1.625, 5.586, 12.283], [5.568, 4.783, 12.385], [8.596, 7.333, 11.137], [4.433, 6.752, 5.421], [5.133, 9.379, 5.917], [5.001, 10.112, 10.634], [4.818, 5.482, 9.66], [0.513, 6.007, 11.244], [6.471, 0.65, 15.406], [8.955, 9.348, 7.058], [4.768, 2.173, 18.061], [5.259, 4.156, 5.477], [5.102, 4.077, 13.85], [9.778, 9.45, 16.918], [4.616, 2.585, 13.404], [5.276, 2.106, 10.175], [8.878, 6.515, 9.786], [8.358, 6.497, 8.311], [3.486, 9.771, 11.175], [4.406, 9.14, 15.568], [1.322, 2.337, 9.652], [4.256, 7.725, 7.858], [8.35, 9.583, 16.048], [8.622, 8.913, 10.729], [6.817, 6.023, 8.235], [10.229, 7.481, 19.526], [7.225, 6.685, 11.739], [4.448, 3.127, 16.81], [5.728, 0.694, 9.627], [9.848, 2.943, 8.034], [9.446, 10.3, 8.272], [3.424, 9.613, 12.748], [4.066, 5.213, 5.855], [1.063, 1.232, 10.86], [5.896, 3.523, 7.887], [5.955, 1.586, 5.962], [10.474, 4.151, 5.744], [6.244, 3.152, 6.341], [1.408, 8.662, 8.095], [2.59, 8.597, 5.854], [10.284, 9.016, 6.132], [8.441, 7.936, 7.632], [7.076, 5.001, 11.775], [10.049, 0.611, 10.655], [6.064, 0.06, 6.575], [7.864, 3.404, 6.155], [1.165, 8.214, 6.562], [2.559, 4.74, 5.408], [1.379, 4.453, 7.911], [7.405, 0.514, 9.885], [2.304, 0.247, 10.577], [1.242, 4.994, 6.359], [0.971, 6.608, 6.39], [2.391, 6.39, 9.193], [8.082, 0.714, 15.532], [8.883, 10.31, 9.843], [9.716, 6.652, 12.138], [7.03, 4.373, 10.24], [9.262, 3.897, 6.819], [3.867, 6.323, 8.648], [3.099, 8.436, 10.323], [5.434, 0.229, 8.075], [4.122, 8.143, 6.26], [0.642, 7.481, 10.444], [6.134, 4.733, 8.949], [9.126, 5.378, 7.461], [7.634, 10.082, 6.418], [3.843, 5.244, 7.454], [5.721, -0.742, 16.816], [6.31, 6.53, 22.541], [6.309, 9.253, 22.347], [0.977, 6.536, 18.164], [9.81, 6.53, 22.539], [8.062, 4.044, 24.302], [8.343, 6.472, 18.959], [10.829, -0.127, 16.103], [9.812, 9.253, 22.348], [1.059, 1.603, 24.352], [9.81, 2.751, 23.929], [9.977, 3.792, 20.227], [10.92, 1.534, 17.265], [4.559, 4.044, 24.302], [9.808, 1.279, 22.539], [4.357, 6.806, 18.851], [4.559, 6.852, 24.354], [8.059, 1.602, 24.358], [9.721, 9.218, 20.283], [2.344, 4.927, 18.478], [1.028, 5.125, 20.745], [9.811, 8.0, 23.931], [1.06, 6.852, 24.354], [1.061, 9.295, 24.305], [4.481, 5.94, 16.946], [2.692, 4.068, 20.252], [8.171, 5.25, 20.687], [1.172, 6.036, 16.16], [0.949, -0.186, 20.691], [7.927, 6.218, 16.996], [2.567, 7.577, 18.576], [1.059, 4.045, 24.302], [2.81, 2.75, 23.929], [6.032, 9.197, 20.135], [8.057, 2.813, 20.373], [8.764, 1.153, 14.154], [8.06, 9.293, 24.304], [4.48, 0.086, 20.634], [9.877, 5.091, 18.662], [9.812, 4.004, 22.345], [9.949, 2.33, 18.826], [2.811, 9.253, 22.347], [6.31, 4.004, 22.346], [6.31, 1.279, 22.542], [8.204, 0.123, 20.673], [6.31, 2.751, 23.929], [8.059, 5.415, 22.829], [4.524, 0.686, 17.503], [1.442, 2.529, 20.449], [5.522, 8.304, 18.196], [2.81, 1.278, 22.54], [4.881, 7.699, 20.527], [4.56, 1.603, 24.355], [4.56, 0.164, 22.83], [6.471, 4.098, 20.284], [8.06, 6.852, 24.356], [2.809, 4.004, 22.346], [2.81, 8.0, 23.93], [3.841, 2.485, 19.384], [4.525, 4.954, 20.591], [1.059, 5.414, 22.828], [6.311, 8.0, 23.931], [1.058, 0.164, 22.829], [2.809, 6.53, 22.538], [4.56, 9.294, 24.306], [1.938, 0.809, 18.223], [9.604, -0.321, 18.395], [2.566, 0.812, 20.051], [3.784, 4.882, 14.318], [8.059, 0.164, 22.831], [4.559, 5.415, 22.828], [8.101, 1.336, 18.983], [6.746, -0.019, 18.529], [8.639, 1.601, 16.801], [7.852, 8.173, 19.93], [9.329, 6.662, 15.043], [8.2, 4.186, 12.544], [3.175, 7.412, 14.307], [10.256, 3.182, 13.75], [6.813, 1.635, 12.556], [3.331, 3.646, 11.274], [1.261, 2.731, 15.966], [6.283, 2.726, 18.565], [3.279, 0.847, 14.893], [6.404, 5.576, 18.969], [10.192, 7.928, 17.036], [2.736, 4.476, 16.31], [6.417, 4.135, 14.764], [6.235, 4.728, 16.844]]}, "run_times": ["melt and quench of 2 cells with the learned potential PET-MAD, 64 runs (161 atoms): 1,948 to 7,378 s each on 4 vCPUs (AMD EPYC, Intel Xeon).", "r²SCAN relaxation in VASP, 126 runs (161 atoms): 1,208 to 7,001 s each on 16 vCPUs (AMD EPYC, Intel Xeon).", "HSE06 single point in VASP, 4 runs (161 atoms): 1,937 to 2,268 s each on 16 vCPUs (AMD EPYC)."]}